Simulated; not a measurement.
{"formula": "CaFeV(P2O7)2", "space_group": "P1", "property": "effective masses", "method": {"name": "r²SCAN+U without spin–orbit coupling or phonons, as the bare bands' conductivity masses, averaged over each edge's carriers at 300 K", "program": "The DFT code and BoltzTraP2 26.3.1"}, "notes": ["A carrier's mass is the harmonic mean over directions.", "The distance to the next band is the least at one k-point, among the states within 0.1 eV of the edge.", "A density-of-states mass is that of one band with both spins which would hold as many carriers.", "The moments are held in their order, which a real crystal may have lost at 300 K. Another order, even of nearly the same energy, can halve or double a heavy mass.", "Values are capped at 50 mₑ. A heavier mass is only rough, and the interpolation's noise can make it far too light.", "These masses can depend strongly on the U, and with the same U two codes differed by a quarter in one of our tests. Real carriers in such a crystal may hop as small polarons, which are left out.", "Coordinates of k are in the reciprocal axes of the conventional cell.", "The remaining notes are on the crystal's structure and ground state.", "In our tests on oxides, the gap in r²SCAN with a U missed measured ones by 0.5 eV on average, and was about as often too wide as too narrow.", "r²SCAN+U can choose the wrong magnetic order, or give one to a crystal that really has none."], "caution": "Some of these results are doubtful; see the notes after them.", "values": {"electron_mass_mₑ": 45, "electron_masses_by_direction_mₑ": {"at 8° from a": 20, "at 8° from [1−11]": "over 50", "at 17° from [011]": "over 50"}, "electron_density_of_states_mass_mₑ": 17, "effective_density_of_conduction_states_at_300_K_per_cm3": 1.7e+21, "conduction_bottom_at": "zone-boundary point k = (0.5, 0.5, 0)", "distance_to_the_next_conduction_band_of_its_spin_eV": 0.03, "distance_to_the_conduction_bottom_of_the_other_spin_eV": 1.44, "hole_mass_mₑ": 18, "hole_masses_by_direction_mₑ": {"at 6° from [111]": 11, "at 27° from the normal to the bc plane": 17, "at 12° from [01−1]": "over 50"}, "hole_density_of_states_mass_mₑ": 9.5, "effective_density_of_valence_states_at_300_K_per_cm3": 7.3e+20, "valence_top_at": "zone-boundary point k = (0.5, 0, 0)", "distance_to_the_next_valence_band_of_its_spin_eV": 0.08, "distance_to_the_valence_top_of_the_other_spin_eV": 1.34}, "structure": {"cell": {"a": 4.924, "b": 7.002, "c": 8.251, "alpha": 89.84, "beta": 89.7, "gamma": 73.68}, "sites": [["Ca", "1a", -0.0051, -0.0014, 0.0004], ["Fe", "1a", 0.5156, 0.1102, 0.6056], ["V", "1a", 0.094, 0.5499, 0.1203], ["P", "1a", 0.0704, 0.9443, 0.3836], ["P", "1a", 0.5534, 0.7282, 0.8765], ["P", "1a", 0.6793, 0.3434, 0.3068], ["P", "1a", 0.9249, 0.3447, 0.789], ["O", "1a", 0.0269, 0.336, 0.9653], ["O", "1a", 0.1428, 0.7835, 0.2549], ["O", "1a", 0.1566, 0.3104, 0.6658], ["O", "1a", 0.3041, 0.6691, 0.9472], ["O", "1a", 0.3299, 0.0016, 0.4351], ["O", "1a", 0.4461, 0.3614, 0.1821], ["O", "1a", 0.4381, 0.9235, 0.7871], ["O", "1a", 0.5876, 0.3324, 0.4792], ["O", "1a", 0.7213, 0.5634, 0.7537], ["O", "1a", 0.751, 0.1939, 0.7853], ["O", "1a", 0.7618, 0.7522, 0.0077], ["O", "1a", 0.8477, 0.4923, 0.2819], ["O", "1a", 0.8775, 0.9244, 0.5207], ["O", "1a", 0.892, 0.1269, 0.2634]], "relaxed_in": "r²SCAN+U (U = 2.5 eV on Fe and 1 eV on V)", "starting_structure": "a calculated one from the Alexandria database"}, "ground_state": {"method": "r²SCAN+U", "program": "dft", "energy_above_hull_meV_per_atom": 34, "magnetic_order": "ferrimagnetic", "kind_of_order_is_decided_in_this_method": false}, "notes_on_the_results": {"notes": ["The conduction band comes within 0.02 eV of its bottom at a point near k = (0.45, −0.22, 0.25) too.", "Electrons, whose edge lies at the zone-boundary point k = (0.5, 0.5, 0): 20.1 mₑ at 8° from a, 67 at 8° from [1−11] and 440 at 17° from [011], with a harmonic mean of 44.8. Their band comes within 0.02 eV of that edge at a point near k = (0.45, −0.22, 0.25), where the gap counts as direct. Their density-of-states mass, that of one band with both spins which would hold as many carriers as all their valleys do, is 16.8 mₑ. At the edge's own wavevector, the next band of its spin lies 0.07 eV higher. Among the states within 0.1 eV of the edge, that vertical distance falls to about 0.03 eV. The other spin's edge lies about 1.44 eV higher.", "The valence band comes within 0.02 eV of its top at a point near k = (0.45, −0.22, 0.25) too.", "Holes, whose edge lies at the zone-boundary point k = (0.5, 0, 0): 10.8 mₑ at 6° from [111], 16.6 at 27° from the normal to the bc plane and 100 at 12° from [01−1], with a harmonic mean of 18.5. Their band comes within 0.02 eV of that edge at a point near k = (0.45, −0.22, 0.25), where the gap counts as direct. Their density-of-states mass, that of one band with both spins which would hold as many carriers as all their valleys do, is 9.46 mₑ. At the edge's own wavevector, the next band of its spin lies 0.32 eV lower. Among the states within 0.1 eV of the edge, that vertical distance falls to about 0.08 eV. The other spin's edge lies about 1.34 eV lower.", "The gap of these bands, 1.55 eV, is well under HSE06's, 2.78, but HSE06 can overstate the gaps of such compounds, so either may be the nearer.", "The remaining notes are on the crystal's structure and ground state.", "Another structure of this formula, one from the Materials Project in space group P1 too but with its atoms arranged differently, lies 15 meV per atom below the crystal.", "The magnetic order is undecided, since the lowest states are too close to rank with confidence."], "on_the_method": {"known_error": "We have no test on magnets or on bands as narrow as its electrons' and holes', whose masses depend strongly on the functional and the U, and whose real carriers often hop as small polarons."}}, "run_times": {"this_property": ["r²SCAN+U single point with band energies, 5 runs (21 atoms, 180 k-points, spin-polarised): from 31 s (bands at 1 k-point) to 2.0 min (bands at 320 k-points) on 16 vCPUs (AMD EPYC), summing to 6.7 min.", "BoltzTraP2, band interpolation and Boltzmann transport (21 atoms, 6 bands, 367 irreducible k-points): 4 s on 4 vCPUs (AMD EPYC).", "Together these used 1.8 vCPU-hours."]}}